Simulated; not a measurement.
{"series": "Core levels of the products of the adsorption of F2 on monoclinic HfO₂(-111)", "what_changes": "how the surface is ended", "about": "These values are gathered from the members' own records, and the series may have further members that aren't given here. A pair of members is compared in the methods that have both. The methods disagree on it if two put it in opposite orders, each by more than any stated margin, and it's otherwise too close to tell if one is within that margin. Signs are counted likewise. A percentage is null where the mean size is within the margin. Agreement between methods doesn't show that they're right.", "quantities": [{"quantity": "F 1s binding energy from the clean face's vacuum level, in eV", "methods_and_checks": ["Plane-wave PAW DFT in VASP 6.6.1, as the difference of total energies with and without a core hole, corrected on a surface for the hole's periodic images. Each functional takes the same structure, which r²SCAN+rVV10 in our DFT code relaxed, mostly from a learned potential's proposal. Each element's binding energies are tied to one measured line, so the functionals' agreement on their size shows little, and it's their changes between members that test them. The runs have a frozen core, and on our test molecules r²SCAN's 2p shifts of Al, Si, P and S were on average 6 to 7% larger than all-electron PySCF's, by up to 0.6 eV, and some metals' were off by as large a share or more. A small shift whose initial- and final-state parts nearly cancel can be off by a larger one. A member with unlike atoms of an element gives the sort that its note names. Unless the quantity names an element, that atom can be of another element from one member to the next, as the one that binds comes first. Outside metals each face has its own zero, its vacuum level, so a change of binding energy between faces includes that of their potentials, and spectra wouldn't show it as it stands. Members can differ in their site and coverage, and their own records have the known errors."], "members": [{"member": "bare monoclinic HfO₂(-111)", "note": "1s of F, bonded to 3 Hf of the surface; its sort is unchecked against measurements", "r²SCAN": 689.3, "HSE06": 689.19, "PBEsol": 689.33}, {"member": "fluorinated monoclinic HfO₂(-111), with 18.3 F per nm²", "note": "1s of F, bonded to 2 Hf of the surface; its sort is unchecked against measurements", "r²SCAN": 692.68, "HSE06": 692.73, "PBEsol": 692.52}, {"member": "hydroxylated monoclinic HfO₂(-111), with 2.3 terminal OH and 2.3 bridging OH per nm²", "note": "1s of F, bonded to Hf of the surface; its sort is unchecked against measurements", "r²SCAN": 689.19, "HSE06": 689.11, "PBEsol": 689.25}, {"member": "hydroxylated monoclinic HfO₂(-111), with 2.3 terminal OH, 2.3 bridging OH and 2.3 H₂O per nm²", "note": "1s of F, bonded to 2 Hf of the surface; its sort is unchecked against measurements", "r²SCAN": 689.25, "HSE06": 689.15, "PBEsol": 689.23}], "agreement": {"margin": 0.1, "all methods": {"on_each_member's_sign": {"agree": 4, "disagree": 0}, "on_each_pair's_order": {"agree": 3, "disagree": 0, "too_close_to_tell": 3}}, "HSE06 against r²SCAN": {"on_each_member's_sign": {"agree": 4, "disagree": 0}, "on_each_pair's_order": {"agree": 3, "disagree": 0, "too_close_to_tell": 3}, "mean_difference": -0.06, "mean_absolute_difference_as_percent_of_the_mean_size": 0.0, "mean_absolute_difference_in_changes_between_members_as_percent_of_their_mean_size": 4.8}, "PBEsol against r²SCAN": {"on_each_member's_sign": {"agree": 4, "disagree": 0}, "on_each_pair's_order": {"agree": 3, "disagree": 0, "too_close_to_tell": 3}, "mean_difference": -0.0225, "mean_absolute_difference_as_percent_of_the_mean_size": 0.0, "mean_absolute_difference_in_changes_between_members_as_percent_of_their_mean_size": 6.7}}}, {"quantity": "shift from free F2's F bonded to F, in eV", "methods_and_checks": ["Plane-wave PAW DFT in VASP 6.6.1, as the difference of total energies with and without a core hole, corrected on a surface for the hole's periodic images. Each functional takes the same structure, which r²SCAN+rVV10 in our DFT code relaxed, mostly from a learned potential's proposal. Each element's binding energies are tied to one measured line, so the functionals' agreement on their size shows little, and it's their changes between members that test them. The runs have a frozen core, and on our test molecules r²SCAN's 2p shifts of Al, Si, P and S were on average 6 to 7% larger than all-electron PySCF's, by up to 0.6 eV, and some metals' were off by as large a share or more. A small shift whose initial- and final-state parts nearly cancel can be off by a larger one. A member with unlike atoms of an element gives the sort that its note names. Unless the quantity names an element, that atom can be of another element from one member to the next, as the one that binds comes first. Outside metals each face has its own zero, its vacuum level, so a change of binding energy between faces includes that of their potentials, and spectra wouldn't show it as it stands. Members can differ in their site and coverage, and their own records have the known errors."], "members": [{"member": "bare monoclinic HfO₂(-111)", "note": "1s of F, bonded to 3 Hf of the surface; counted from free F2's F bonded to F; its sort is unchecked against measurements", "r²SCAN": -7.45, "HSE06": -7.54, "PBEsol": -7.51}, {"member": "fluorinated monoclinic HfO₂(-111), with 18.3 F per nm²", "note": "1s of F, bonded to 2 Hf of the surface; counted from free F2's F bonded to F; its sort is unchecked against measurements", "r²SCAN": -4.06, "HSE06": -4.01, "PBEsol": -4.32}, {"member": "hydroxylated monoclinic HfO₂(-111), with 2.3 terminal OH and 2.3 bridging OH per nm²", "note": "1s of F, bonded to Hf of the surface; counted from free F2's F bonded to F; its sort is unchecked against measurements", "r²SCAN": -7.56, "HSE06": -7.62, "PBEsol": -7.6}, {"member": "hydroxylated monoclinic HfO₂(-111), with 2.3 terminal OH, 2.3 bridging OH and 2.3 H₂O per nm²", "note": "1s of F, bonded to 2 Hf of the surface; counted from free F2's F bonded to F; its sort is unchecked against measurements", "r²SCAN": -7.5, "HSE06": -7.58, "PBEsol": -7.61}], "agreement": {"margin": 0.1, "all methods": {"on_each_member's_sign": {"agree": 4, "disagree": 0}, "on_each_pair's_order": {"agree": 3, "disagree": 0, "too_close_to_tell": 3}}, "HSE06 against r²SCAN": {"on_each_member's_sign": {"agree": 4, "disagree": 0}, "on_each_pair's_order": {"agree": 3, "disagree": 0, "too_close_to_tell": 3}, "mean_difference": -0.045, "mean_absolute_difference_as_percent_of_the_mean_size": 1.1, "mean_absolute_difference_in_changes_between_members_as_percent_of_their_mean_size": 4.2}, "PBEsol against r²SCAN": {"on_each_member's_sign": {"agree": 4, "disagree": 0}, "on_each_pair's_order": {"agree": 3, "disagree": 0, "too_close_to_tell": 3}, "mean_difference": -0.118, "mean_absolute_difference_as_percent_of_the_mean_size": 1.8, "mean_absolute_difference_in_changes_between_members_as_percent_of_their_mean_size": 6.7}}}, {"quantity": "shift from the substrate's own line, of a surface atom that the species has changed, in eV", "methods_and_checks": ["Plane-wave PAW DFT in VASP 6.6.1, as the difference of total energies with and without a core hole, corrected on a surface for the hole's periodic images. Each functional takes the same structure, which r²SCAN+rVV10 in our DFT code relaxed, mostly from a learned potential's proposal. Each element's binding energies are tied to one measured line, so the functionals' agreement on their size shows little, and it's their changes between members that test them. The runs have a frozen core, and on our test molecules r²SCAN's 2p shifts of Al, Si, P and S were on average 6 to 7% larger than all-electron PySCF's, by up to 0.6 eV, and some metals' were off by as large a share or more. A small shift whose initial- and final-state parts nearly cancel can be off by a larger one. A member with unlike atoms of an element gives the sort that its note names. Unless the quantity names an element, that atom can be of another element from one member to the next, as the one that binds comes first. Outside metals each face has its own zero, its vacuum level, so a change of binding energy between faces includes that of their potentials, and spectra wouldn't show it as it stands. Members can differ in their site and coverage, and their own records have the known errors."], "members": [{"member": "bare monoclinic HfO₂(-111)", "note": "4f7/2 of surface Hf bonded to 6 O, and to F of the species; its sort is unchecked against measurements", "r²SCAN": -0.01, "HSE06": 0.0, "PBEsol": 0.01}, {"member": "fluorinated monoclinic HfO₂(-111), with 18.3 F per nm²", "note": "4f7/2 of surface Hf bonded to 5 F, and to F of the species; its sort is unchecked against measurements", "r²SCAN": 2.12, "HSE06": 2.19, "PBEsol": 2.03}, {"member": "hydroxylated monoclinic HfO₂(-111), with 2.3 terminal OH and 2.3 bridging OH per nm²", "note": "4f7/2 of surface Hf bonded to 6 O, and to F of the species; its sort is unchecked against measurements", "r²SCAN": 0.1, "HSE06": 0.11, "PBEsol": 0.1}, {"member": "hydroxylated monoclinic HfO₂(-111), with 2.3 terminal OH, 2.3 bridging OH and 2.3 H₂O per nm²", "note": "4f7/2 of surface Hf bonded to 6 O, and to 2 F of the species; its sort is unchecked against measurements", "r²SCAN": 0.28, "HSE06": 0.31, "PBEsol": 0.25}], "agreement": {"margin": 0.1, "all methods": {"on_each_member's_sign": {"agree": 2, "disagree": 0, "too_close_to_tell": 2}, "on_each_pair's_order": {"agree": 5, "disagree": 0, "too_close_to_tell": 1}}, "HSE06 against r²SCAN": {"on_each_member's_sign": {"agree": 2, "disagree": 0, "too_close_to_tell": 2}, "on_each_pair's_order": {"agree": 6, "disagree": 0}, "mean_difference": 0.03, "mean_absolute_difference_as_percent_of_the_mean_size": 4.8, "mean_absolute_difference_in_changes_between_members_as_percent_of_their_mean_size": 3.0}, "PBEsol against r²SCAN": {"on_each_member's_sign": {"agree": 2, "disagree": 0, "too_close_to_tell": 2}, "on_each_pair's_order": {"agree": 5, "disagree": 0, "too_close_to_tell": 1}, "mean_difference": -0.025, "mean_absolute_difference_as_percent_of_the_mean_size": 5.6, "mean_absolute_difference_in_changes_between_members_as_percent_of_their_mean_size": 5.5}}}]}